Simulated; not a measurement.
{"formula": "Cs2CaPuCl6", "space_group": "Fm-3m", "property": "Bader charges", "method": {"name": "r²SCAN+U (U = 1 eV on Pu), with Bader's analysis of the density", "program": "our DFT code", "known_error": "In our tests on over 100 crystals, our DFT code's and VASP's mean charges of an element differed by 0.01 e in the median, and by about 0.3 e at most, in perchlorates, where our DFT code's match a calculation with all the electrons."}, "notes": ["A Bader charge is not an oxidation state: in a salt it's usually smaller, and in an alloy it also counts how the atoms share the space.", "Our own script averages the atoms' charges, and gives any maximum of the density on a bond between two like atoms of a non-metal or metalloid to those atoms.", "The values leave out spin–orbit coupling.", "The remaining notes are on the crystal's structure and ground state.", "In our tests, r²SCAN+U put plutonium's dihalides, Pu₂Cl₅ and Pu₂Br₅ 40 to 110 meV per atom below mixtures of the metal and the trihalide. That is doubtful, since a study of the phase diagram of Pu and PuCl₃ found no lower chloride (Los Alamos report LADC-5728).", "The ground state's two gaps alone don't show whether spin–orbit coupling has inverted the bands.", "With spin–orbit coupling a gap in r²SCAN+U is usually too narrow, unless the bands are inverted, so it needn't be nearer the real one than the gap without.", "r²SCAN+U can choose the wrong magnetic order, or give one to a crystal that really has none."], "caution": "The crystal's structure or ground state is in some doubt; see the notes after the results.", "values": {"mean_charges_e": {"Cs": 0.89, "Ca": 1.59, "Pu": 1.58, "Cl": -0.83}, "mean_basin_volumes_Å3": {"Cs": 41.9, "Ca": 12.8, "Pu": 23.4, "Cl": 36.0}}, "structure": {"cell": {"a": 11.068}, "sites": [["Cs", "8c", 0.25, 0.25, 0.25], ["Ca", "4a", 0, 0, 0], ["Pu", "4b", 0.5, 0.5, 0.5], ["Cl", "24e", 0.244, 0, 0]], "relaxed_in": "r²SCAN+U (U = 1 eV on Pu)", "starting_structure": "a calculated one from the Alexandria database"}, "ground_state": {"method": "r²SCAN+U", "program": "our DFT code", "energy_above_hull_meV_per_atom": 6, "magnetic_order": "ferromagnetic", "kind_of_order_is_decided_in_this_method": false}, "notes_on_the_results": {"notes": ["The remaining notes are on the crystal's structure and ground state.", "The lowest calculated mixture of competing phases rests on the fitted energy of Pu, with which that metal's compounds can be off by 1 eV for each of its atoms. Alloys and other metal-rich compounds of Pu are left out in r²SCAN+U, and one of them might lower the mixture.", "The ground state's moments on plutonium are the spins alone, without the orbital moments that spin–orbit coupling brings. The real moments on plutonium, and their order, may be quite different, or they may vanish.", "The magnetic order is undecided, since the lowest states are too close to rank with confidence. The spins lie 7.8 Å or more apart and hardly couple, so they would be paramagnetic at all but the lowest temperatures.", "The gap depends on the order: in r²SCAN+U and on the same k-points, another state, with opposed spins and no net moment, has a gap that is 0.06 eV wider.", "An order of the f orbitals strains the crystal by up to 0.3% and shifts atoms by up to 0.02 Å, which is averaged out in the structure that is given."]}, "run_times": {"this_property": ["Our DFT code, r²SCAN+U single point with Bader charges (10 atoms, 128 k-points, spin-polarised): 37 s on 4 vCPUs (Intel Xeon)."]}}